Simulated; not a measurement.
{"formula": "Na5AtBr4", "space_group": "C2/m", "property": "relaxed structure and formation energy", "method": {"name": "r²SCAN+rVV10", "program": "our DFT code", "known_error": "On compounds with a large volume per atom in our tests, it missed measured formation enthalpies by 0.06 eV per atom and volumes by 1.7% on average."}, "notes": ["A learned potential took the relaxation's first steps, and DFT finished it. No distortion of lower symmetry was looked for, except any that an order of spins or orbitals brings, so the crystal may be unstable against one.", "The values with spin–orbit coupling rest on a further run, with no atom moved. All the others leave it out. In our tests on six compounds, our DFT code and VASP differed by 0.01 eV per atom on average in the coupling's effect on the formation energy.", "The hull is built from a list of measured and predicted phases of these elements, in the same method. Most of those were relaxed by a learned potential and then loosely by DFT, which in a few left the potential's cell as it was.", "A label such as Na1 counts that element's sites, in the structure's order.", "The formation energy is relative to bcc Na, solid At₂ (a calculated form, as the solid has never been made) and solid Br₂.", "Our list of phases has no other structure of this formula, so none was compared.", "Nearly all the compounds of At from which the hull is built are copies of like elements' compounds, so a missing competing phase is likelier than usual.", "Spin–orbit coupling, left out unless a result names it, is strong in At. In our r²SCAN tests it raised four astatides' formation energies by 0.2 eV per At atom, lowered KAtF₄'s by as much, and narrowed the astatides' gaps by up to 0.9 eV.", "Astatine has no stable isotope, so this crystal is radioactive.", "The gap in r²SCAN+rVV10 is typically 20 to 30% too narrow, by our tests.", "With spin–orbit coupling a gap in r²SCAN+rVV10 is usually too narrow, so it needn't be nearer the real one than the gap without."], "structure": {"cell": {"a": 14.153, "b": 4.281, "c": 10.486, "beta": 119.34}, "sites": [["Na", "2a", 0, 0, 0], ["Na", "4i", 0.2059, 0, 0.8152], ["Na", "4i", 0.3899, 0, 0.612], ["At", "2c", 0, 0, 0.5], ["Br", "4i", 0.2006, 0, 0.2927], ["Br", "4i", 0.4014, 0, 0.0969]], "relaxed_in": "r²SCAN+rVV10", "before_relaxation": {"source": "a guess, made by putting other elements into another crystal's structure, with its cell estimated from like compounds, by learned potentials and a fit to DFT's volumes", "space_group": "C2/m", "cell": {"a": 14.25, "b": 4.297, "c": 10.538, "beta": 119.44}, "sites": [["Na", "2a", 0, 0, 0], ["Na", "4i", 0.209, 0, 0.8177], ["Na", "4i", 0.3883, 0, 0.6145], ["At", "2c", 0, 0, 0.5], ["Br", "4i", 0.2028, 0, 0.2937], ["Br", "4i", 0.4026, 0, 0.0994]]}}, "values": {"formation_energy_eV_per_atom": -1.675, "energy_above_hull_meV_per_atom": 17, "band_gap_eV": 3.5, "gap_is_direct": false, "least_direct_gap_eV": 3.51, "density_g_per_cm3": 3.86, "volume_Å3_per_atom": 27.69, "magnetic_order": "none", "formation_energy_with_spin_orbit_eV_per_atom": -1.648, "band_gap_with_spin_orbit_eV": 3.0, "least_direct_gap_with_spin_orbit_eV": 3.0, "dimensions_of_bonding": 3, "is_polar": false, "nearest_neighbours_Å": {"Na–Br": 2.89, "Na–At": 3.16}, "neighbours": {"Na1": "6 Br at 2.99 Å [NaBr₆ octahedron]", "Na2": "5 Br (1 at 2.89, 2 at 3.01 and 2 at 3.02 Å) and 1 At at 3.16 Å [NaBr₅At octahedron]", "Na3": "4 Br (2 at 2.91, 1 at 3.03 and 1 at 3.10 Å) and 2 At at 3.19 Å [NaBr₄At₂ octahedron, angles 84 to 95°]", "At": "6 Na (2 at 3.16 and 4 at 3.19 Å)", "Br1": "6 Na at 2.91 to 3.10 Å", "Br2": "6 Na at 2.89 to 3.03 Å"}, "lowest_mixture_of_other_formulas": [{"formula": "NaBr", "space_group": "Fm-3m", "share_of_atoms": 0.8, "formation_energy_eV_per_atom": -1.8, "structure_is_from": "the Materials Project"}, {"formula": "NaAt", "space_group": "Fm-3m", "share_of_atoms": 0.2, "formation_energy_eV_per_atom": -1.26, "structure_is_by_analogy": true}], "energy_above_that_mixture_meV_per_atom": 17}, "notes_on_the_results": {"notes": ["Through its 6 Br, Na1 shares edges with 12 Na, and corners with 6 Na (Na–Br–Na 173 to 178°). Through its 5 Br, Na2 shares edges with 8 Na, and corners with 9 Na (Na–Br–Na 95 to 178°). Through its 4 Br, Na3 shares edges with 5 Na, and corners with 10 Na (Na–Br–Na 95 to 178°). That count leaves out At.", "The relaxed crystal is itself among the listed phases, one built by analogy with a form of Na₅IBr₄.", "No moments survive from a start with parallel spins.", "The band gap is indirect, from the zone-boundary point k = (1, 0, −0.5) to Γ. The least direct gap lies at Γ. Here k is in the reciprocal axes of the conventional cell."]}, "run_times": {"relaxation_and_ground_state": ["The learned potential PET-MAD, first guess at the structure, which DFT may not use (10 atoms): 9 s on 4 vCPUs (AMD EPYC).", "Our DFT code, r²SCAN+rVV10 single point, 2 runs (10 atoms): 16 s (24 k-points) and 61 s (36 k-points, spin-polarised) on 4 vCPUs (Intel Xeon).", "Our DFT code, r²SCAN+rVV10 single point (10 atoms, 144 k-points): 10 s on 16 vCPUs (Intel Xeon).", "Our DFT code, r²SCAN+rVV10 relaxation (10 atoms, 36 k-points, 6 steps): 27 s on 16 vCPUs (Intel Xeon).", "Our DFT code, r²SCAN+rVV10 single point with band energies (10 atoms, 36 k-points, bands at 87 k-points): 15 s on 16 vCPUs (Intel Xeon).", "Our DFT code, r²SCAN+rVV10 single point with band energies (10 atoms, 36 k-points, bands at 21 k-points): 21 s on 4 vCPUs (Intel Xeon).", "Our DFT code, r²SCAN+rVV10+SOC single point with band energies, 2 runs (10 atoms, 24 k-points): 26 s (bands at 11 k-points) and 1.8 min (with a search for the band edges over many further k-points) on 16 vCPUs.", "Together these used 56 vCPU-minutes."]}}